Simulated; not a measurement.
{"series": "The Si adatom on Ta2Si (CuAl2 type)", "what_changes": "the face", "about": "These values are gathered from the members' own records, and the series may have further members that aren't given here. A pair of members is compared in the methods that have both. The methods disagree on it if two put it in opposite orders, each by more than any stated margin, and it's otherwise too close to tell if one is within that margin. Signs are counted likewise. A percentage is null where the mean size is within the margin. Agreement between methods doesn't show that they're right.", "quantities": [{"quantity": "its migration barrier in the easiest direction, in eV", "methods_and_checks": ["Plane-wave DFT, on the structures of each member's meta-GGA, which began from a learned potential's search. PBEsol and RPBE are single points. A migration barrier is the highest saddle of the lowest route found on which the defect advances without end, over the lowest form that has the same atoms, which needn't lie on that route. The faces are bare and relaxed, and are ideal cuts unless a note says otherwise. A plane's energy here is the mean of an ideal cut's two sides, so a single face of another plane can be lower. This method missed its lab check. The main method differed from 11 measured barriers of a metal's own adatom, on faces of Al, Cu, Ir, Rh and W, by 22% on average (9 too high), and gave no value for 1 more. Our limit for passing is 20%. Vacancies, formation energies and compounds' faces are unchecked."], "members": [{"member": "(101)", "note": "Its cell has 60 sites. In r²SCAN the Si adatom on (101) forms for under 0.15 eV, so in equilibrium this face wouldn't stay as it was cut. In r²SCAN the Ta vacancy on (101) forms for under 0.15 eV, so in equilibrium this face wouldn't stay as it was cut.", "r²SCAN": 2.32, "PBEsol": 2.22, "RPBE": 2.05}, {"member": "(110)", "note": "Its cell has 60 sites. In r²SCAN the Si adatom on (110) forms for under 0.15 eV, so in equilibrium this face wouldn't stay as it was cut. In r²SCAN the Ta vacancy on (110) forms for under 0.15 eV, so in equilibrium this face wouldn't stay as it was cut.", "r²SCAN": 1.07, "PBEsol": 1.14, "RPBE": 0.97}, {"member": "(211)", "note": "Its cell has 72 sites. We chose this cut among ideal ones. In r²SCAN the Si adatom on (211) forms for under 0.15 eV, so in equilibrium this face wouldn't stay as it was cut. In r²SCAN the Ta vacancy on (211) forms for under 0.15 eV, so in equilibrium this face wouldn't stay as it was cut.", "r²SCAN": 1.35, "PBEsol": 1.18, "RPBE": 1.19}, {"member": "(211), in a rearranged cut", "note": "Its cell has 75 sites. Its face's top atoms have shifted, to a form that DFT puts under the ideal cut. In r²SCAN the Si adatom on (211) forms for under 0.15 eV, so in equilibrium this face wouldn't stay in this form.", "r²SCAN": 1.08, "PBEsol": 0.98, "RPBE": 0.95}], "agreement": {"margin": 0.05, "all methods": {"on_each_member's_sign": {"agree": 4, "disagree": 0}, "on_each_pair's_order": {"agree": 4, "disagree": 0, "too_close_to_tell": 2}}, "PBEsol against r²SCAN": {"on_each_member's_sign": {"agree": 4, "disagree": 0}, "on_each_pair's_order": {"agree": 4, "disagree": 0, "too_close_to_tell": 2}, "mean_difference": -0.075, "mean_absolute_difference_as_percent_of_the_mean_size": 7.6, "mean_absolute_difference_in_changes_between_members_as_percent_of_their_mean_size": 17.9}, "RPBE against r²SCAN": {"on_each_member's_sign": {"agree": 4, "disagree": 0}, "on_each_pair's_order": {"agree": 5, "disagree": 0, "too_close_to_tell": 1}, "mean_difference": -0.165, "mean_absolute_difference_as_percent_of_the_mean_size": 11.3, "mean_absolute_difference_in_changes_between_members_as_percent_of_their_mean_size": 13.4}}}]}